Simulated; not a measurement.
{"formula": "In7Ga", "space_group": "Fm-3m", "property": "electric field gradients and quadrupole couplings", "method": {"name": "r²SCAN", "program": "dft", "known_error": "In our tests on 74 crystals, 83 quadrupole couplings of various elements lay typically 10% from the measured ones, and within 25% four times in five, though small ones can be far off."}, "notes": ["The gradients are for atoms at rest. Vzz is the tensor's principal value of largest size. A coupling is the size of eQVzz/h, for the isotope's tabulated quadrupole moment Q (Stone, IAEA, INDC(NDS)-0833, 2021). A site's number counts its element's sites in the structure's order.", "Spin–orbit coupling is left out, which can move the gradients at and beside In. In our tests it moved some heavy elements' by next to nothing, and Bi's in Bi₂Se₃ by over half."], "caution": "Some of these results are doubtful; see the notes after them.", "structure": {"cell": {"a": 9.314}, "sites": [["In", "4a", 0, 0, 0], ["In", "24d", 0, 0.25, 0.25], ["Ga", "4b", 0.5, 0.5, 0.5]], "relaxed_in": "r²SCAN", "starting_structure": "a calculated one from the Alexandria database"}, "values": {"sites": {"In1": {"Vzz_1e21_V_per_m2": 0.0}, "In2": {"Vzz_1e21_V_per_m2": 0.54, "asymmetry": 0.8, "Vzz_axis": "along ⟨110⟩ (towards a neighbouring Ga)", "isotope": "115In", "quadrupole_coupling_size_MHz": 10.1, "highest_NQR_line_MHz": 1.59}, "Ga": {"Vzz_1e21_V_per_m2": 0.0}}}, "ground_state": {"method": "r²SCAN", "program": "dft", "energy_above_hull_meV_per_atom": 33, "magnetic_order": "none"}, "notes_on_the_results": {"notes": ["At In2, a coarser mesh of k-points changes the gradient by 6%.", "By Löwdin's projections, In2's p orbital along the axis of Vzz holds 0.56 electrons, and the two across it 0.57 each on average. These counts move charge from anions to cations, so they compare only between sites with like neighbours, and to about 0.03 electron. In our tests an imbalance of under 0.2 electron followed the gradient poorly.", "Where the asymmetry is near 1, Vzz's sign and axis say little."]}, "run_times": {"this_property": ["r²SCAN single point with electric field gradients, 2 runs (8 atoms): 12 s (1,024 k-points) and 18 s (2,000 k-points) on 4 vCPUs (AMD EPYC).", "r²SCAN single point (8 atoms, 432 k-points): 12 s on 4 vCPUs (AMD EPYC).", "Together these used 2.8 vCPU-minutes."]}}